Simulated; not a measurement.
{"formula": "CaY3Ti4O12", "space_group": "P1", "property": "electric field gradients and quadrupole couplings", "method": {"name": "r²SCAN+U (U = 1.4 eV on Ti)", "program": "dft", "known_error": "In our tests on 74 crystals, none a known magnet or with a U, 83 quadrupole couplings lay typically 10% from the measured ones, but small ones can be far off, and in four salts with nearly degenerate d orbitals Fe's Mössbauer splittings were mostly 1.6 to 3 times too large."}, "notes": ["The gradients are for atoms at rest. Vzz is the tensor's principal value of largest size. A coupling is the size of eQVzz/h, for the isotope's tabulated quadrupole moment Q (Stone, IAEA, INDC(NDS)-0833, 2021). A site's number counts its element's sites in the structure's order.", "The gradients are those of the magnetic state, whose order, uneven filling of the orbitals or slight distortion can give a site a gradient or an asymmetry that the structure's symmetry forbids. Where it makes a site's atoms differ, the largest is given. An NQR line leaves out the hyperfine field of that order, which would split it.", "The remaining notes are on the crystal's structure and ground state.", "r²SCAN+U can choose the wrong magnetic order, or give one to a crystal that really has none.", "A U can give moments to a compound with one d electron that really has none, as it does the metal SrVO₃, and VO₂, whose ions really pair.", "With a U, an order of the d orbitals can distort a crystal far more than it really does."], "caution": "Some of these results are doubtful; see the notes after them.", "structure": {"cell": {"a": 5.355, "b": 5.631, "c": 7.667, "alpha": 89.85, "beta": 89.94, "gamma": 89.98}, "sites": [["Ca", "1a", 0, 0, 0], ["Y", "1a", 0.4662, 0.5074, 0.9986], ["Y", "1a", 0.5052, 0.3702, 0.5043], ["Y", "1a", 0.968, 0.8672, 0.5053], ["Ti", "1a", 0.4833, 0.9393, 0.7532], ["Ti", "1a", 0.4843, 0.9397, 0.249], ["Ti", "1a", 0.9883, 0.4352, 0.7537], ["Ti", "1a", 0.9877, 0.4359, 0.2501], ["O", "1a", 0.0998, 0.4756, 0.4961], ["O", "1a", 0.1874, 0.7451, 0.8003], ["O", "1a", 0.1966, 0.7422, 0.1983], ["O", "1a", 0.2998, 0.2571, 0.7993], ["O", "1a", 0.3094, 0.2428, 0.1979], ["O", "1a", 0.3671, 0.9809, 0.495], ["O", "1a", 0.5866, 0.8998, 0.0111], ["O", "1a", 0.6792, 0.6468, 0.3174], ["O", "1a", 0.6844, 0.6281, 0.6989], ["O", "1a", 0.7817, 0.1301, 0.3178], ["O", "1a", 0.7869, 0.1276, 0.6937], ["O", "1a", 0.8704, 0.4063, 0.0095]], "relaxed_in": "r²SCAN+U (U = 1.4 eV on Ti)", "starting_structure": "a calculated one from the Materials Project"}, "values": {"sites": {"Ca": {"Vzz_1e21_V_per_m2": -2.81, "asymmetry": 0.17, "isotope": "43Ca", "quadrupole_coupling_size_MHz": 2.78, "highest_NQR_line_MHz": 0.593}, "Y1": {"Vzz_1e21_V_per_m2": -6.87, "asymmetry": 0.26}, "Y2": {"Vzz_1e21_V_per_m2": -6.38, "asymmetry": 0.29}, "Y3": {"Vzz_1e21_V_per_m2": -7.18, "asymmetry": 0.64}, "Ti1": {"Vzz_1e21_V_per_m2": 4.5, "asymmetry": 0.68, "Vzz_axis": "at 35° to its shortest bond (to O)", "isotope": "49Ti", "quadrupole_coupling_size_MHz": 26.9, "highest_NQR_line_MHz": 5.47}, "Ti2": {"Vzz_1e21_V_per_m2": 2.17, "asymmetry": 0.8, "Vzz_axis": "towards a neighbouring O", "isotope": "49Ti", "quadrupole_coupling_size_MHz": 13.0, "highest_NQR_line_MHz": 2.58}, "Ti3": {"Vzz_1e21_V_per_m2": 5.73, "asymmetry": 0.61, "Vzz_axis": "at 41° to its shortest bond (to O)", "isotope": "49Ti", "quadrupole_coupling_size_MHz": 34.2, "highest_NQR_line_MHz": 7.05}, "Ti4": {"Vzz_1e21_V_per_m2": 3.67, "asymmetry": 0.53, "Vzz_axis": "at 31° to its shortest bond (to O)", "isotope": "49Ti", "quadrupole_coupling_size_MHz": 21.9, "highest_NQR_line_MHz": 4.56}, "O1": {"Vzz_1e21_V_per_m2": -1.52, "asymmetry": 0.29, "isotope": "17O", "quadrupole_coupling_size_MHz": 0.939, "highest_NQR_line_MHz": 0.277}, "O2": {"Vzz_1e21_V_per_m2": -2.24, "asymmetry": 0.41, "isotope": "17O", "quadrupole_coupling_size_MHz": 1.38, "highest_NQR_line_MHz": 0.402}, "O3": {"Vzz_1e21_V_per_m2": -2.36, "asymmetry": 0.2, "isotope": "17O", "quadrupole_coupling_size_MHz": 1.46, "highest_NQR_line_MHz": 0.434}, "O4": {"Vzz_1e21_V_per_m2": -1.54, "asymmetry": 0.48, "isotope": "17O", "quadrupole_coupling_size_MHz": 0.954, "highest_NQR_line_MHz": 0.275}, "O5": {"Vzz_1e21_V_per_m2": -2.09, "asymmetry": 0.77, "isotope": "17O", "quadrupole_coupling_size_MHz": 1.3, "highest_NQR_line_MHz": 0.356}, "O6": {"Vzz_1e21_V_per_m2": 1.66, "asymmetry": 0.8, "isotope": "17O", "quadrupole_coupling_size_MHz": 1.03, "highest_NQR_line_MHz": 0.282}, "O7": {"Vzz_1e21_V_per_m2": 1.65, "asymmetry": 0.51, "isotope": "17O", "quadrupole_coupling_size_MHz": 1.02, "highest_NQR_line_MHz": 0.293}, "O8": {"Vzz_1e21_V_per_m2": -2.4, "asymmetry": 0.56, "isotope": "17O", "quadrupole_coupling_size_MHz": 1.49, "highest_NQR_line_MHz": 0.423}, "O9": {"Vzz_1e21_V_per_m2": -1.98, "asymmetry": 0.3, "isotope": "17O", "quadrupole_coupling_size_MHz": 1.23, "highest_NQR_line_MHz": 0.362}, "O10": {"Vzz_1e21_V_per_m2": -1.92, "asymmetry": 0.91, "isotope": "17O", "quadrupole_coupling_size_MHz": 1.19, "highest_NQR_line_MHz": 0.318}, "O11": {"Vzz_1e21_V_per_m2": -1.81, "asymmetry": 0.42, "isotope": "17O", "quadrupole_coupling_size_MHz": 1.12, "highest_NQR_line_MHz": 0.326}, "O12": {"Vzz_1e21_V_per_m2": -1.49, "asymmetry": 0.47, "isotope": "17O", "quadrupole_coupling_size_MHz": 0.922, "highest_NQR_line_MHz": 0.266}}}, "ground_state": {"method": "r²SCAN+U", "program": "dft", "energy_above_hull_meV_per_atom": 0, "magnetic_order": "ferrimagnetic", "kind_of_order_is_decided_in_this_method": false}, "notes_on_the_results": {"notes": ["Where the asymmetry is near 1, Vzz's sign and axis say little.", "The remaining notes are on the crystal's structure and ground state.", "The crystal's relaxation began in space group Pm with 20 atoms in the primitive cell, and didn't keep that symmetry.", "Against the structure on which the magnetic orders were first compared, the lowest one's relaxation shifts atoms by up to 0.09 Å.", "The electrons with a U may settle in several states, and this is the lowest that a search found in this cell."]}, "run_times": {"this_property": ["r²SCAN+U single point with electric field gradients (20 atoms, 180 k-points, spin-polarised): 67 s on 16 vCPUs (AMD EPYC)."]}}